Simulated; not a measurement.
{"formula": "ZnTi2O2(PO4)2", "space_group": "Fdd2", "property": "lattice thermal conductivity", "of": {"temperature_K": 300}, "method": {"name": "the phonons' Boltzmann equation with three-phonon, four-phonon and isotope scattering, and wave-like tunnelling between branches, on forces from r²SCAN", "program": "The DFT code, phono3py 4.13 and FourPhonon 1.3, with our own scripts for the force constants", "known_error": "Our test against measurement left out runs that failed such a check."}, "notes": ["The crystal is taken as perfectly ordered, and any mixing of its elements on one kind of site, as in a solid solution, would usually lower the conductivity, and greatly if their masses differ widely.", "An element's sites are numbered in the order in which the structure lists them.", "Wavevectors q are in the reciprocal axes of the conventional cell.", "The remaining notes are on the crystal's structure and ground state.", "In a wide-gap oxide of Ti, V, Nb, Ta, Mo or W, the gap in r²SCAN is typically 0 to 15% below the measured edge of absorption, by our tests."], "caution": "Some of these results are doubtful; see the notes after them.", "structure": {"cell": {"a": 11.137, "b": 17.217, "c": 7.413}, "sites": [["Zn", "8a", 0, 0, 0], ["Ti", "16b", 0.1215, 0.1589, 0.6018], ["P", "16b", 0.0135, 0.1861, 0.0148], ["O", "16b", 0.0108, 0.1036, 0.486], ["O", "16b", 0.0166, 0.3895, 0.6187], ["O", "16b", 0.0293, 0.1642, 0.8162], ["O", "16b", 0.1007, 0.2599, 0.5187], ["O", "16b", 0.1167, 0.2321, 0.089]], "relaxed_in": "r²SCAN", "starting_structure": "a calculated one from the Alexandria database"}, "values": {"conductivity_W_per_m_K": null}, "ground_state": {"method": "r²SCAN", "program": "dft", "energy_above_hull_meV_per_atom": 82, "magnetic_order": "none"}, "notes_on_the_results": {"notes": ["The conductivity isn't settled, since the mesh of phonons is too coarse for it.", "The solution itself came to 1.67 W/(m K), as a mean over directions. That and the figures below may be far off, and count as no values. The force constants were fitted to the forces in 70 randomly displaced supercells, with Born charges found by perturbation theory with r²SCAN.", "By direction, the solution came to 1.79 W/(m K) along a, 1.37 along b and 1.87 along c.", "The heat capacity is 2.35 MJ/(m³ K). In displacements as large as classical thermal motion's, the cubic forces are 14% of the harmonic ones. The strongest bonds set that figure, which says little of a loosely held atom. Over all the modes, most of which carry little heat, the phonons' widths are on average 4.3% of their frequencies. Four-phonon collisions make 18% of the scattering of those that carry the heat.", "Half of the heat is carried by phonons below 61 cm⁻¹, and nine tenths below 624, in a spectrum that reaches 1221. Half is carried by free paths of over 4.5 nm, in modes that hold 0.97% of the heat capacity. Half is carried by phonons that are faster than 2.6 km/s, and half by those that live longer than 2.3 ps. These medians follow whichever modes still carry the heat, so more scattering can raise them.", "By frequency, in steps of 100 cm⁻¹ from zero, the shares of the heat are 62, 12, 4, 4, 3, 4, 4 and 4%, with 2% above 800. By branch, counted from the lowest at each wavevector, the first 6 carry 21, 24, 10, 3, 2 and 2%, and the other 84 together 38%.", "These are the 8 modes with the largest shares of the heat on this mesh of 180 wavevectors, each with its number of equivalent wavevectors, its frequency, speed and lifetime, and their joint share: branch 1 at q = (0, 1/3, 0), ×2, 22 cm⁻¹, 3.3 km/s, 42 ps, 7.2%; branch 2 at q = (0, 0, 1/5), ×2, 30 cm⁻¹, 3.0 km/s, 28 ps, 6.6%; branch 2 at q = (0, 1/3, 1/5), ×4, 38 cm⁻¹, 3.3 km/s, 8.4 ps, 3.6%; branch 2 at q = (0, 1/3, 0), ×2, 22 cm⁻¹, 3.3 km/s, 19 ps, 3.3%; branch 3 at q = (0, 1/3, 0), ×2, 32 cm⁻¹, 4.5 km/s, 10 ps, 3.1%; branch 1 at q = (1/3, 1/3, 0), ×4, 31 cm⁻¹, 2.5 km/s, 8.0 ps, 2.2%; branch 2 at q = (1/3, 0, 1/5), ×4, 49 cm⁻¹, 2.9 km/s, 5.9 ps, 2.1%; branch 2 at q = (1/3, 1/3, 0), ×4, 37 cm⁻¹, 2.6 km/s, 6.4 ps, 2.0%. The modes nearest Γ also stand for the longer waves that the mesh misses, so their shares, and those of the lowest frequencies, depend on the mesh. The four-phonon rates are sampled at random, so the lifetime and share of a mode that is scattered mostly that way can be far off.", "It would be 14% higher without four-phonon scattering, the same with one isotope of each element, and 4% higher by relaxation times. Tunnelling between modes gives 44% of it, or 0.73 W/(m K), which is left out of the shares of the heat above. Our own correction for the longest sound waves, which phono3py's mesh samples poorly, gives 8% of the conductivity. In grains of 100 nm, whose walls scatter every phonon, it is 1.54 W/(m K), or 92% as much. That includes 0.73 W/(m K) of tunnelling, which was calculated again with the walls' scattering added to the modes' widths. Of the heat in those grains, tunnelling aside, half is carried below 78 cm⁻¹ and nine tenths below 633, and the lowest three branches carry 47%. With tunnelling, the conductivity within such a grain is 1.71 W/(m K) along a, 1.14 along b and 1.78 along c. Tunnelling isn't calculated again for the mean values without four-phonon scattering and with one isotope of each element, but is held at 0.73 W/(m K).", "By the fitted force constants, the lowest optical mode at Γ is 83 cm⁻¹, with 51% of its kinetic energy on O (22% on O1 and 12% on O5) and 40% on Zn; and the lowest mode of the waves that double the cell, at q = (1/2, 1/2, 1/2), is 42 cm⁻¹, with 54% of its kinetic energy on O (17% on O1 and 13% on O4), 25% on Zn, 10% on P and 10% on Ti. A mode can be low because its atoms are heavy, so these shares needn't show which atom is held most loosely.", "At 300 K its phonons are strongly damped. Heat then also shifts their frequencies, which is left out, and can change the value by a third or more.", "A separate calculation of its harmonic spectrum, by frozen waves, found no imaginary mode at its own wavevectors."]}, "run_times": {"this_property": ["Drawing of randomly displaced supercells: 3 s on 4 vCPUs (Intel Xeon).", "r²SCAN single point, 72 runs: from 8 s (120 atoms, 2 k-points) to 55 s (150 atoms, 4 k-points) on 16 vCPUs, summing to 26 min.", "r²SCAN single point, 2 runs (90 atoms, 2 k-points): 23 s each on 4 vCPUs (Intel Xeon).", "r²SCAN DFPT permittivity and Born charges with their ground state (30 atoms, 32 k-points, further k-points of its own for the field's response): 40 s on 16 vCPUs (Intel Xeon).", "phono3py and FourPhonon, phonon Boltzmann transport with three-phonon scattering and randomly sampled four-phonon processes, after a fit of force constants to given forces (30 atoms, 180 three-phonon q-points): 7.5 min on 16 vCPUs (AMD EPYC).", "Together these used 9.0 vCPU-hours."]}}